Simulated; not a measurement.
{"formula": "Nb3ZnC2", "space_group": "P6_3/mmc", "property": "relaxed structure and formation energy", "method": {"name": "r²SCAN", "program": "dft", "known_error": "On alloys and other crystals with few anions or none in our tests, it missed measured formation enthalpies by 0.05 eV per atom and volumes by 1.5% on average. Its competing phases and elements may have used any of our builds. Put on one zero, their energies agreed within 0.13 meV per atom in nine of ten, but about one magnetic run in fifty ended in another state."}, "notes": ["A learned potential took the relaxation's first steps, and DFT finished it. No distortion of lower symmetry was looked for, except any that an order of spins or orbitals brings, so the crystal may be unstable against one.", "The hull is built from a list of measured and predicted phases of these elements, in the same method. Most of those were relaxed by a learned potential and then loosely by DFT, which in a few left the potential's cell as it was.", "In our tests the cohesive energies of 22 transition metals missed by 0.4 eV per atom on average, and a compound carries its elements' errors in proportion.", "The states at the Fermi level are averaged over about 0.1 eV.", "A label such as Nb1 counts that element's sites, in the structure's order.", "The formation energy is relative to bcc Nb, hcp Zn and graphite.", "Our list of phases has no other structure of this formula, so none was compared."], "structure": {"cell": {"a": 3.171, "c": 18.566}, "sites": [["Nb", "2a", 0, 0, 0], ["Nb", "4f", "1/3", "2/3", 0.1326], ["Zn", "2b", 0, 0, 0.25], ["C", "4f", "1/3", "2/3", 0.5722]], "relaxed_in": "r²SCAN", "before_relaxation": {"source": "a calculated one from the Open Quantum Materials Database", "space_group": "P6_3/mmc", "cell": {"a": 3.186, "c": 18.684}, "sites": [["Nb", "2a", 0, 0, 0], ["Nb", "4f", "1/3", "2/3", 0.1324], ["Zn", "2b", 0, 0, 0.25], ["C", "4f", "1/3", "2/3", 0.5721]]}}, "values": {"formation_energy_eV_per_atom": -0.516, "energy_above_hull_meV_per_atom": 74, "cohesive_energy_eV_per_atom": 6.52, "band_gap_eV": 0.0, "states_at_fermi_level_per_eV_per_atom": 0.37, "unenhanced_sommerfeld_coefficient_mJ_per_K2_per_mol_of_atoms": 0.87, "density_g_per_cm3": 7.56, "volume_Å3_per_atom": 13.47, "magnetic_order": "none", "dimensions_of_bonding": 3, "is_polar": false, "nearest_neighbours_Å": {"Nb–C": 2.15, "Nb–Zn": 2.85}, "neighbours": {"Nb1": "6 C at 2.27 Å and 12 Nb (6 at 3.07 and 6 at 3.17 Å) [NbC₆ octahedron]", "Nb2": "3 C at 2.15 Å, 3 Zn at 2.85 Å and 9 Nb (3 at 3.07 and 6 at 3.17 Å)", "Zn": "6 Nb at 2.85 Å and 6 Zn at 3.17 Å [anticuboctahedron]", "C": "6 Nb (3 at 2.15 and 3 at 2.27 Å) [CNb₆ octahedron, angles 88 to 95°]"}, "lowest_mixture_of_other_formulas": [{"formula": "Nb6C5", "space_group": "P3_112", "share_of_atoms": 0.611, "formation_energy_eV_per_atom": -0.702, "structure_is_by_analogy": true}, {"formula": "Nb3Zn3C", "space_group": "Fd-3m", "share_of_atoms": 0.389, "formation_energy_eV_per_atom": -0.413, "structure_is_from": "Alexandria"}], "energy_above_that_mixture_meV_per_atom": 74}, "notes_on_the_results": {"notes": ["Through its 6 C, Nb1 shares edges with 12 Nb, and corners with 6 Nb (Nb–C–Nb 175°). Through its 3 C, Nb2 shares edges with 3 Nb, and corners with 9 Nb (Nb–C–Nb 95 to 175°). That count leaves out Zn.", "No lower state came from starting with parallel or opposed spins."]}, "run_times": {"relaxation_and_ground_state": ["The learned potential PET-MAD, first guess at the structure, which DFT may not use (12 atoms): 10 s on 4 vCPUs (Intel Xeon).", "r²SCAN single point, 10 runs (12 atoms): from 7 s (242 k-points, light settings) to 18 s (242 k-points, spin-polarised, light settings) on 4 vCPUs (AMD EPYC), summing to 2.1 min.", "r²SCAN single point, 2 runs (24 atoms, 144 k-points, spin-polarised, light settings): 17 to 22 s each on 16 vCPUs (AMD EPYC).", "r²SCAN relaxation (12 atoms, 288 k-points, 5 steps): 8 s on 16 vCPUs (AMD EPYC).", "r²SCAN single point with band energies (12 atoms, 432 k-points, bands at 153 k-points): 10 s on 16 vCPUs (AMD EPYC).", "Together these used 24 vCPU-minutes."]}}